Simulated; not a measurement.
{"formula": "CuO", "space_group": "C2/c", "property": "the electronic and static permittivities, Born charges and optical vibrations at Γ", "method": {"name": "the dielectric response, starting from the crystal as relaxed in r²SCAN0", "program": "our DFT code", "run_in": "r²SCAN, with HSE06's ε∞", "as_run": ["A magnet's response isn't set up here in r²SCAN0, so the crystal was relaxed again in r²SCAN. Its cell is then 4.9% larger, with the space group P2/m, and its gap on the k-mesh is 0.34 eV.", "In r²SCAN the crystal relaxed again into space group P2/m. So a difference from a value for the ground state's structure may be partly the structure's."], "in_general": "Perturbation theory gives the electronic permittivity and, except in most magnets, the Born charges. Where it can't take the ground state's functional, another stands in. Harmonic vibrations give the ions' part. Against measurements, r²SCAN's electronic permittivity was typically 5% off (HSE06's 2%), at worst 31% high or 66% low, and the top frequency 3%. Across 120 crystals, r²SCAN's static permittivity was typically 4% off below 20, and 21% above. Our DFT code gives the electrons' response and force constants. A repeat uses VASP. Our own scripts take slopes where runs give only forces or Berry phases, impose symmetry and sum rules, find the modes, and apply Gonze and Lee's formulas.", "caveats": ["Our DFT code calculated the vibrations at Γ and the Born charges in r²SCAN, from the forces and the Berry phases with atoms moved, for the relaxed crystal, in its magnetic order and averaged over that order's domains. Perturbation theory here doesn't take that functional with spin, so the electronic permittivity is HSE06's, on the same structure. In our tests HSE06's electronic permittivity was 5% below the measured one in MnO, and 7 to 25% below PBEsol+U's in four oxides."]}, "notes": ["Our DFT code calculated the vibrations at Γ and the Born charges in r²SCAN, from the forces and the Berry phases with atoms moved, for the relaxed crystal, in its magnetic order and averaged over that order's domains. Perturbation theory here doesn't take that functional with spin, so the electronic permittivity is HSE06's, on the same structure. In our tests HSE06's electronic permittivity was 5% below the measured one in MnO, and 7 to 25% below PBEsol+U's in four oxides."], "values": {"electronic_permittivity": "5.23 (relaxed again into space group P2/m; in HSE06, on the structure from r²SCAN)", "static_permittivity": "7.4 (relaxed again into space group P2/m)", "refractive_index": "2.287 (relaxed again into space group P2/m; in HSE06, on the structure from r²SCAN)", "birefringence": "0.217 (relaxed again into space group P2/m; in HSE06, on the structure from r²SCAN)", "lowest_optical_vibration_at_Γ_in_cm⁻¹": "174 (relaxed again into space group P2/m; in r²SCAN)", "highest_vibration_at_Γ_without_the_longitudinal_shift_in_cm⁻¹": "634 (relaxed again into space group P2/m; in r²SCAN)", "highest_vibration_at_Γ_with_the_longitudinal_shift_in_cm⁻¹": 644}, "structure": {"cell": {"a": 4.557, "b": 3.519, "c": 5.125, "beta": 97.19}, "sites": [["Cu", "4c", 0.25, 0.25, 0], ["O", "4e", 0, 0.0586, 0.25]], "relaxed_in": "r²SCAN0", "starting_structure": "a measured one from the Crystallography Open Database"}, "notes_on_the_results": {"notes": ["A magnet's response isn't set up here in r²SCAN0, so the crystal was relaxed again in r²SCAN. Its cell is then 4.9% larger, with the space group P2/m, and its gap on the k-mesh is 0.34 eV.", "Electronic permittivity ε∞, with the ions held: 4.89 along b, and from 4.91 to 5.89 in the plane of a and c, with a mean of 5.23. Well below the gap and above the vibrations, the mean gives a refractive index of 2.287, and the birefringence is 0.217.", "Born charges in e, as means over directions, with their range over an element's sites: Cu +1.68 to +1.77, O −1.73.", "Static permittivity, with the ions free and the cell held: 7.18 along b, and from 6.78 to 8.30 in the plane of a and c, with a mean of 7.42. Of the 2.19 that the ions add to the mean, 0.76 comes from the vibration at 545 cm⁻¹ (kinetic energy 80% O and 20% Cu), 0.76 from that at 480 cm⁻¹ (75% O and 25% Cu) and 0.65 from that at 507 cm⁻¹ (75% O and 25% Cu). The polar vibrations' mean frequency, weighted by what each adds and taken over inverse squares, is 509 cm⁻¹. That leaves out those under 480 cm⁻¹, which together add only 0.02.", "Optical vibrations at Γ, without the longitudinal shift, in cm⁻¹: 174*, 176*, 305, 317*, 335, 480*, 507*, 545*, 634. Those marked * are infrared-active. The lowest one's kinetic energy is 95% Cu, and the highest one's 100% O. With the field that a long polar wave brings, the highest frequency in any direction is 644 cm⁻¹, and that vibration's kinetic energy is 80% O and 20% Cu.", "For comparison, the crystal was relaxed again and calculated wholly in PBEsol, with a U of 7 eV on Cu. Its volume there is 0.5% larger. That gives a mean electronic permittivity of 8.19 and a static one of 10.4, with the lowest vibration at 161 cm⁻¹.", "In r²SCAN the crystal relaxed again into space group P2/m. So a difference from a value for the ground state's structure may be partly the structure's."]}, "run_times": {"this_calculation": ["Our DFT code, r²SCAN single point (8 atoms, 112 k-points, spin-polarised): 6 s on 4 vCPUs (AMD EPYC).", "Our DFT code, r²SCAN single point (8 atoms, 480 k-points, spin-polarised): 11 s on 16 vCPUs (AMD EPYC).", "Our DFT code, r²SCAN relaxation, 3 runs (8 atoms, spin-polarised): from 7 s (462 k-points, 2 steps) to 25 s (250 k-points, 9 steps) on 16 vCPUs, summing to 47 s.", "Our DFT code, r²SCAN single point with band energies, 3 runs (8 atoms, 462 k-points, spin-polarised): from 11 s (bands at 731 k-points) to 11 s (bands at 51 k-points) on 16 vCPUs, summing to 33 s.", "Our DFT code, r²SCAN finite-difference Γ-point phonons with their ground state (8 atoms, 462 k-points, spin-polarised): 13 min on 16 vCPUs (Intel Xeon).", "Our DFT code, r²SCAN single point with Berry-phase polarisation, 13 runs (8 atoms, 637 k-points, spin-polarised): 56 s to 3.3 min each on 16 vCPUs, summing to 24 min.", "Our DFT code, HSE06 single point (8 atoms, 96 k-points, spin-polarised): 30 s on 16 vCPUs (Intel Xeon).", "Our DFT code, HSE06 DFPT permittivity and Born charges with their ground state (8 atoms, 96 k-points, spin-polarised): 7.1 min on 16 vCPUs (AMD EPYC).", "Our DFT code, PBEsol+U single point, 4 runs (8 atoms, spin-polarised): from 5 s to 7 s (both of those: 112 k-points) on 4 vCPUs (AMD EPYC), summing to 22 s.", "Our DFT code, PBEsol+U single point (8 atoms, 480 k-points, spin-polarised): 7 s on 16 vCPUs (AMD EPYC).", "Our DFT code, PBEsol+U search for the lowest filling of the orbitals, 2 runs (8 atoms, 45 k-points, spin-polarised, light settings): 3 to 8 s each on 4 vCPUs (AMD EPYC).", "Our DFT code, PBEsol+U relaxation, 2 runs (8 atoms, spin-polarised): 7 s (200 k-points, 7 steps) and 8 s (462 k-points, 2 steps) on 16 vCPUs (AMD EPYC).", "Our DFT code, PBEsol+U single point with band energies, 3 runs (8 atoms, 462 k-points, spin-polarised): from 5 s (bands at 30 k-points) to 11 s (bands at 698 k-points) on 16 vCPUs (AMD EPYC), summing to 24 s.", "Our DFT code, PBEsol+U DFPT Γ-point phonons, permittivity and Born charges with their ground state (8 atoms, 270 k-points, 360-point k-mesh for the field's response in a reduced basis, spin-polarised): 6.9 min on 16 vCPUs (AMD EPYC).", "Together these used 14 vCPU-hours."]}}